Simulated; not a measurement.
{"formula": "In3AlN4", "space_group": "Cm", "property": "effective masses", "method": {"name": "r²SCAN without spin–orbit coupling or phonons, as the bare bands' conductivity masses, averaged over each edge's carriers at 300 K", "program": "The DFT code and BoltzTraP2 26.3.1"}, "notes": ["A carrier's mass is the harmonic mean over directions.", "The distance to the next band is the least at one k-point, among the states within 0.1 eV of the edge."], "caution": "Some of these results are doubtful; see the notes after them.", "values": {"electron_mass_mₑ": 0.12, "electron_masses_by_direction_mₑ": {"along b": 0.11, "at 4° from the normal to the bc plane": 0.11, "at 4° from c": 0.13}, "electron_density_of_states_mass_mₑ": 0.11, "effective_density_of_conduction_states_at_300_K_per_cm3": 9e+17, "conduction_bottom_at": "Γ", "distance_to_the_next_conduction_band_eV": 3.01, "hole_mass_mₑ": 0.94, "hole_masses_by_direction_mₑ": {"along b": 0.42, "at 7° from c": 2.1, "at 7° from the normal to the bc plane": 2.9}, "hole_density_of_states_mass_mₑ": 1.4, "effective_density_of_valence_states_at_300_K_per_cm3": 4e+19, "valence_top_at": "Γ", "distance_to_the_next_valence_band_eV": 0.05}, "structure": {"cell": {"a": 12.596, "b": 3.421, "c": 5.952, "beta": 117.86}, "sites": [["In", "2a", 0, 0, 0], ["In", "2a", 0.2424, 0, 0.9055], ["In", "2a", 0.4867, 0, 0.4897], ["Al", "2a", 0.7442, 0, 0.4169], ["N", "2a", 0.1964, 0, 0.2227], ["N", "2a", 0.4326, 0, 0.0973], ["N", "2a", 0.6818, 0, 0.6555], ["N", "2a", 0.9157, 0, 0.5901]], "relaxed_in": "r²SCAN", "starting_structure": "an ordered model of a disordered alloy, made by putting other elements into a structure from the Materials Project or the Crystallography Open Database and relaxing it with the learned potential PET-OMat"}, "ground_state": {"method": "r²SCAN", "program": "dft", "energy_above_hull_meV_per_atom": 69, "magnetic_order": "none"}, "notes_on_the_results": {"notes": ["The gap of these bands, 0.73 eV, is well under HSE06's with spin–orbit coupling, 1.42, so a light band's mass is probably too light.", "The remaining notes are on the crystal's structure and ground state.", "At its size, the gap in r²SCAN is typically 20 to 40% too narrow, by our tests, and can be under half the real one."], "on_the_method": {"known_error": "These bands' gap is far from HSE06's, which our tests don't cover, and a light band's mass can then be off by a factor of two or more."}}, "run_times": {"this_property": ["r²SCAN single point with band energies (8 atoms, 192 k-points, bands at 137 k-points): 14 s on 4 vCPUs (AMD EPYC).", "r²SCAN single point with band energies, 4 runs (8 atoms, 192 k-points): from 7 s (bands at 320 k-points) to 12 s (bands at 273 k-points) on 16 vCPUs (AMD EPYC), summing to 37 s.", "BoltzTraP2, band interpolation and Boltzmann transport (8 atoms, 4 bands, 640 irreducible k-points): 12 s on 4 vCPUs (AMD EPYC).", "Together these used 12 vCPU-minutes."]}}